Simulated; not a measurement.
{"formula": "MnIr4Ga3", "space_group": "Pmmm", "property": "relaxed structure and formation energy", "method": {"name": "r²SCAN", "program": "our DFT code", "known_error": "On magnetic metals in our tests, it missed measured formation enthalpies by 0.08 eV per atom and volumes by 2% on average. Its competing phases and elements may have used one too. Put on one zero, their energies agreed within 0.13 meV per atom in nine of ten, but about one magnetic run in fifty ended in another state."}, "notes": ["A learned potential took the relaxation's first steps, and DFT finished it. No distortion of lower symmetry was looked for, except any that an order of spins or orbitals brings, so the crystal may be unstable against one.", "The values with spin–orbit coupling rest on a further run, with no atom moved and the spins started along c. All the others leave it out. In our tests on six compounds, our DFT code and VASP differed by 0.01 eV per atom on average in the coupling's effect on the formation energy.", "The hull is built from a list of measured and predicted phases of these elements, in the same method. Most of those were relaxed by a learned potential and then loosely by DFT, which in a few left the potential's cell as it was.", "In our tests the cohesive energies of 22 transition metals missed by 0.4 eV per atom on average, and a compound carries its elements' errors in proportion.", "The states at the Fermi level are averaged over about 0.1 eV.", "A label such as Ir1 counts that element's sites, in the structure's order.", "The formation energy is relative to antiferromagnetic δ-Mn (lower in r²SCAN than its usual form), fcc Ir and α-Ga.", "r²SCAN can give a metal moments that are too large, or that the real one lacks, and can choose the wrong order."], "structure": {"cell": {"a": 3.027, "b": 4.285, "c": 8.553}, "sites": [["Mn", "1a", 0, 0, 0], ["Ir", "1f", 0.5, 0.5, 0], ["Ir", "1h", 0.5, 0.5, 0.5], ["Ir", "2s", 0.5, 0, 0.2573], ["Ga", "1c", 0, 0, 0.5], ["Ga", "2r", 0, 0.5, 0.2448]], "relaxed_in": "r²SCAN", "before_relaxation": {"source": "a calculated one from the Alexandria database", "space_group": "Pmmm", "cell": {"a": 3.053, "b": 4.323, "c": 8.629}, "sites": [["Mn", "1a", 0, 0, 0], ["Ir", "1f", 0.5, 0.5, 0], ["Ir", "1h", 0.5, 0.5, 0.5], ["Ir", "2s", 0.5, 0, 0.2553], ["Ga", "1c", 0, 0, 0.5], ["Ga", "2r", 0, 0.5, 0.2442]]}}, "values": {"formation_energy_eV_per_atom": -0.48, "energy_above_hull_meV_per_atom": 9, "cohesive_energy_eV_per_atom": 5.51, "band_gap_eV": 0.0, "states_at_fermi_level_per_eV_per_atom": 0.19, "unenhanced_sommerfeld_coefficient_mJ_per_K2_per_mol_of_atoms": 0.44, "density_g_per_cm3": 15.46, "volume_Å3_per_atom": 13.87, "magnetic_order": "antiferromagnetic", "kind_of_order_is_decided_in_this_method": true, "net_moment_μB_per_formula_unit": 0.0, "formation_energy_with_spin_orbit_eV_per_atom": -0.454, "band_gap_with_spin_orbit_eV": 0.0, "states_at_fermi_level_with_spin_orbit_per_eV_per_atom": 0.19, "dimensions_of_bonding": 3, "is_polar": false, "nearest_neighbours_Å": {"Ir–Ga": 2.57, "Mn–Ir": 2.62}, "neighbours": {"Mn": "8 Ir (4 at 2.62 and 4 at 2.67 Å), 4 Ga at 3.00 Å and 2 Mn at 3.03 Å", "Ir1": "4 Ga at 2.58 Å, 4 Mn at 2.62 Å and 6 Ir (2 at 3.03 and 4 at 3.07 Å)", "Ir2": "8 Ga (4 at 2.62 and 4 at 2.66 Å) and 6 Ir (4 at 2.98 and 2 at 3.03 Å)", "Ir3": "6 Ga (2 at 2.57 and 4 at 2.63 Å), 2 Mn at 2.67 Å and 6 Ir (2 at 2.98, 2 at 3.03 and 2 at 3.07 Å)", "Ga1": "8 Ir (4 at 2.57 and 4 at 2.62 Å) and 6 Ga (2 at 3.03 and 4 at 3.06 Å)", "Ga2": "8 Ir (2 at 2.58, 4 at 2.63 and 2 at 2.66 Å), 2 Mn at 3.00 Å and 4 Ga (2 at 3.03 and 2 at 3.06 Å)"}, "lowest_mixture_of_other_formulas": [{"formula": "MnIr6Ga5", "space_group": "Immm", "share_of_atoms": 0.75, "formation_energy_eV_per_atom": -0.478, "structure_is_from": "Alexandria"}, {"formula": "Ir2MnGa", "space_group": "Fm-3m", "share_of_atoms": 0.25, "formation_energy_eV_per_atom": -0.503, "structure_is_from": "the Materials Project"}], "energy_above_that_mixture_meV_per_atom": 4}, "notes_on_the_results": {"notes": ["The crystal lies 9 meV per atom above another structure of this formula, one built by analogy with a form of MnRu₄Ga₃, in space group I4/mmm. That structure has a formation energy of −0.489 eV per atom and 13.8 Å³ per atom, and is listed with 8 atoms in its primitive cell. On its own mesh of k-points, that structure's gap is zero in r²SCAN.", "The relaxed crystal is itself among the listed phases, one from Alexandria.", "Its electrons could fill whole bands, but these overlap the next by at least 1.46 eV."]}, "run_times": {"relaxation_and_ground_state": ["The learned potential PET-OMat, first guess at the structure, which DFT may not use (8 atoms): 10 s on 4 vCPUs (AMD EPYC).", "Our DFT code, r²SCAN single point, 7 runs (8 atoms, spin-polarised): from 11 s (80 k-points) to 25 s (512 k-points, light settings) on 4 vCPUs (AMD EPYC), summing to 2.3 min.", "Our DFT code, r²SCAN single point, 13 runs (spin-polarised): from 9 s (16 atoms, 210 k-points, light settings) to 55 s (32 atoms, 192 k-points) on 16 vCPUs, summing to 5.0 min.", "Our DFT code, r²SCAN relaxation, 3 runs (spin-polarised): from 13 s (8 atoms, 324 k-points, 5 steps) to 50 s (32 atoms, 96 k-points, 4 steps) on 16 vCPUs (AMD EPYC), summing to 92 s.", "Our DFT code, r²SCAN single point with band energies (32 atoms, 192 k-points, bands at 116 k-points, spin-polarised): 2.0 min on 16 vCPUs (Intel Xeon).", "Our DFT code, r²SCAN single point with density of states (32 atoms, 50 k-points, 400-point k-mesh for the density of states, spin-polarised): 69 s on 16 vCPUs (AMD EPYC).", "Our DFT code, r²SCAN+SOC single point with density of states (32 atoms, 50 k-points, 400-point k-mesh for the density of states): 36 min on 16 vCPUs (AMD EPYC).", "Together these used 12 vCPU-hours."]}}